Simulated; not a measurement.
{"formula": "Mg2Cu7Al12", "space_group": "P-6", "property": "plasma frequency and Fermi velocity", "method": {"name": "r²SCAN", "program": "The DFT code and BoltzTraP2 26.3.1", "known_error": "In our tests on 28 metals, its plasma frequencies missed the measured ones by 13% in the median and were mostly too high, most of all in the magnets Fe and FeSn, at 1.7 and 2.6 times the measured."}, "notes": ["BoltzTraP2 interpolated the bands from 1421 irreducible k-points. The sums over the Fermi surface are at 300 K, without spin–orbit coupling. The plasma frequency is Drude's, unscreened. All electrons are taken to have one mean free path λ, which isn't calculated. Correlations that make electrons heavier are left out."], "structure": {"cell": {"a": 10.611, "c": 3.2}, "sites": [["Mg", "1a", 0, 0, 0], ["Mg", "1d", "1/3", "2/3", 0.5], ["Cu", "1e", "2/3", "1/3", 0], ["Cu", "3j", 0.0876, 0.4671, 0], ["Cu", "3k", 0.2408, 0.1977, 0.5], ["Al", "3j", 0.1104, 0.7095, 0], ["Al", "3j", 0.4027, 0.1678, 0], ["Al", "3k", 0.0513, 0.2689, 0.5], ["Al", "3k", 0.5166, 0.4171, 0.5]], "relaxed_in": "r²SCAN", "starting_structure": "a calculated one from the Alexandria database"}, "values": {"plasma_frequency_eV": 4.71, "rms_fermi_velocity_1e5_m_per_s": 7.2, "resistivity_times_mean_free_path_1e-16_ohm_m2": 17.7, "lowest_plasma_frequency_eV": 3.67, "highest_plasma_frequency_eV": 6.3, "resistivity_times_mean_free_path_along_best_axis_1e-16_ohm_m2": 10.6, "resistivity_times_mean_free_path_along_worst_axis_1e-16_ohm_m2": 26.6}, "ground_state": {"method": "r²SCAN", "program": "dft", "energy_above_hull_meV_per_atom": 78, "magnetic_order": "none"}, "notes_on_the_results": {"notes": ["The plasma frequency is 3.67 eV in the ab plane and 6.30 along c, with a root mean square of 4.71. On their own k-mesh, these sums have 0.24 states per eV and atom at the Fermi level.", "The resistivity times λ is 26.6 × 10⁻¹⁶ Ω m² in the ab plane and 10.6 along c, with a harmonic mean of 17.7."]}, "run_times": {"this_property": ["r²SCAN single point with band energies, 10 runs (21 atoms, 192 k-points): from 12 s (bands at 40 k-points) to 68 s (bands at 320 k-points) on 16 vCPUs, summing to 6.7 min.", "BoltzTraP2, band interpolation and Boltzmann transport, 5 runs (21 atoms, 11 bands): from 10 s (210 irreducible k-points) to 23 s (1,421 irreducible k-points) on 4 vCPUs (Intel Xeon), summing to 75 s.", "Together these used 1.9 vCPU-hours."]}}